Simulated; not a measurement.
{"title": "HCl breaking the Ge–Ge dimer bond of (*Ge)₂(*GeH)Ge(OH), on Ge(100)-(2×1), with one OH and one H on each dimer, and every OH on the same side of the row, at site 2", "sort": "cleavage of a dimer bond", "process": "chemical etching, by neutral molecules or atoms in a vacuum, with no ions, light or solvent", "equation": "(*Ge)₂(*GeH)Ge(OH) + HCl(g) → (*Ge)₂GeCl(OH) + *GeH₂", "notation": "A star marks an atom that is bound to the rest of the solid, a dot a dangling bond, and (g) one molecule or atom in the gas.", "surface": "Ge(100)-(2×1), with one OH and one H on each dimer, and every OH on the same side of the row.", "molecules": ["HCl, hydrogen chloride"], "series": [{"series": "A molecule breaks one of a surface atom's bonds (the proton's relay: none; the surface: Ge(100)-(2×1), with one OH and one H on each dimer, and every OH on the same side of the row; the site: 2; the bond: to *GeH (a dimer bond); the atom's end groups: (OH); the atom's bonds to the solid: 3)", "what_changes": "the etchant", "here": "HCl"}, {"series": "A molecule breaks one of a surface atom's bonds (the etchant: HCl; the proton's relay: none; the surface: Ge(100)-(2×1), with one OH and one H on each dimer, and every OH on the same side of the row; the site: 2; the atom's end groups: (OH); the atom's bonds to the solid: 3; the kind of bond: one to the solid)", "what_changes": "the bond", "here": "to *GeH (a dimer bond)"}, {"series": "A molecule breaks one of a surface atom's bonds (the etchant: HCl; the proton's relay: none; the atom's end groups: (OH); the atom's bonds to the solid: 3; the kind of bond: one to the solid)", "what_changes": "the surface and its site, and where an atom has unlike bonds the one that breaks", "here": "Ge(100)-(2×1), with one OH and one H on each dimer, and every OH on the same side of the row; site 2; (*Ge)₂(*GeH)Ge(OH); bond to *GeH (a dimer bond)"}], "method": {"slab": "The slab was cut from the bulk crystal, with 7 atomic layers and an H-capped back. The lowest 2 layers and their H are held. The best arrangements from annealing with the learned potential PET-MAD-S were at most 0.01 eV lower in DFT. For this record DFT relaxed all but the 32 held atoms of the slab's 84 (Ge₅₆H₂₄O₄), in a periodic cell of 11.31 by 11.31 Å at 90° (1.28 nm²) that is 27.5 Å high. The cell's sides and the held atoms' places were set beforehand, with our DFT code, another plane-wave PAW code.", "dft": "Plane-wave PAW DFT in VASP 6.6.1, with a cutoff of 500 eV, a 2×2 mesh of k-points shifted from Γ by 0.5 and 0.5 of a step, Gaussian smearing of 0.01 eV and a dipole correction. Each gas is one molecule in a box, at the same cutoff. The PAW datasets are VASP's Cl_h, Ge_GW, Ge_d, H_GW and O_GW_new, whose projectors are applied in real space on slabs. Of an element's two, the one with the d shell as valence is for its atoms in the bonds that the search named, those that leave, those bound to N, O or F before the step, and a gas's. Structures were converged on r²SCAN+rVV10's own forces, to 0.03 eV/Å unless a doubt says otherwise, by our optimiser, in which a learned potential only chooses the next point. Each energy is then a single point from a fresh start, with its total moment held at a whole number. Where a closed shell on a slab had orbitals that polarise easily, or a narrow gap, a start with opposed moments was tried too, and a triplet if that won, if the gap was narrow or, in r²SCAN+rVV10, if one atom had filled and empty levels close together. A molecule with a small gap was tried at other total moments. Other methods began from r²SCAN+rVV10's moments, and on a slab kept an open shell's total. The lowest state is given, and that search can miss a lower one. The values in HSE06-D3(BJ), rev-vdW-DF2 and RPBE are such single points on r²SCAN+rVV10's structures, and not those methods' own minima or saddles. RPBE has no dispersion term, so can put a state that dispersion binds, as it does a large adsorbed molecule, far too high. Short launches in RPBE start each run, seed its spins, and print the charges of r²SCAN+rVV10's orbitals, which they then hold still. Their energies and forces, of which VASP can warn, aren't used. HSE06's exact exchange is on VASP's coarser grid (PRECFOCK = Fast), which by an estimate puts about 1% of such cases off by 0.02 to 0.05 eV, or over 10% of a small value.", "search": "Paths were searched with the potential PET-MAD (PET-MAD-S 1.6, learned from r²SCAN without spin), with D3(BJ) added. From 1 choice of reacting atoms it relaxed 152 poses with the bonds half made, tried to climb from 4 of them to saddles, and drove the bonds from 42 other starts, and found 1 path. 2 of the lowest paths were then tried in DFT. The record gives one that runs downhill from the gas if there is one, and otherwise the lowest, preferring those without side reactions. Each saddle has a negative curvature in DFT, and was followed down on both sides. A lower path, or another reaction altogether, may exist. Any barrier between the gas and the path's start wasn't searched for in DFT. Beside those counts, a second search from 22 new starts, with another learned potential, offered DFT one further path. The lowest product was also sought by a second search, from new starts. Adsorbed forms were then sought again, by 114 relaxations on PET-MAD, this time also keeping those in which a proton passes to a base. DFT relaxed 2 of the new forms, which gave the adsorbed complex.", "clusters": "A value “on a cluster” is the slab's in HSE06-D3(BJ), plus the named method's less HSE06-D3(BJ)'s on H15ClGe9O, which is cut from each structure around the reacting atoms, with H on its 12 cut bonds. A gas is its own cluster. Those runs are PySCF's, all-electron and scalar-relativistic (X2C), with density fitting and no counterpoise correction. The functionals are in x2c-TZVPPall with added diffuse functions, and the VV10 and rVV10 terms are evaluated on densities that were converged without them. Whatever the cluster leaves out, such as most of a molecule's binding by dispersion, stays the hybrid's. As a test of the cut, the change from r²SCAN+rVV10 to HSE06-D3(BJ) in the barrier differs by 0.01 eV between cluster and slab, or 1% of that value. In six steps of deposition, ωB97M-V's values on a cluster lay a mean 0.07 eV (6%) from its values on the whole slab in our DFT code, mostly binding more, and 0.19 eV (25%) for one adsorption.", "zero_point_terms": "They are harmonic, from the vibrations of 11 atoms at and around the reacting bonds, with all the others held. DFT's are from central differences of 0.03 Å, which soften the turning of an X–H, so that a free H₂'s or HF's reads up to about 200i cm⁻¹. "}, "known_errors": ["Where 17 saddles from the same search were set against experiments, mostly for small molecules on silicon and metals, r²SCAN+rVV10's energy from the gas was off by 0.38 eV on average (70% of their mean size), and too low in 16. Against seven measured activation energies of eliminations from silanes, halodisilanes and germanes in the gas, r²SCAN+rVV10 with zero-point terms was off by 0.18 eV on average (8%), and missed our mark on the changes between like reactions (0.28 eV off, or about 100% of their mean size). On those molecules ωB97M-V (7%) and CCSD(T) (5%) met our marks. The highest step of one atom's removal didn't predict the measured activation energies of eight whole etches of Si and SiO₂, and missed our mark. Three of those, all by halogens or their atoms, had a stage for which no path to a stable product was found, and the other five were off by 0.8 eV on average (about 80%). These checks, and any counts of repeated searches, are from calculations in our DFT code, another code. The quickest 26 of 28 steps that were searched afresh in both codes had the same sort of outcome, though in one a search found only a part of the path. Their r²SCAN+rVV10 barriers and other energies differed by a mean 0.018 eV (under 2%), and by at most 0.05 eV but for two reaction energies (0.13 and 0.28 eV), whose searches probably found different products. The other 2 weren't compared.", "In a random 44 steps with a whole barrier, a harder search from another seed moved that by a mean 0.04 eV (3%), and lowered no highest saddle by over 0.05 eV, but in two it found only a barrier 0.3 or 0.5 eV (5 or 48%) higher. Of eight with a partial or stray path, it lowered one by 1.05 eV (75% of those barriers' mean). Of 11 with no barrier, it gave a saddle in one. ", "Energies are electronic ones, extrapolated to no smearing, with no zero-point, thermal or entropy terms and no spin–orbit coupling. They hold for this slab and coverage, and the slab's size wasn't varied for this case.", "A lower adsorbed form may still lie nearby. "], "doubts": ["Some of these results are doubtful; see the notes after them."], "reacting_bonds": {"mechanism_searched": "The reacting Ge atom gains Cl, and the Ge atom from which it parts gains H.", "site_and_mechanism": "directly", "bonds_to_form": ["Ge49–Cl85", "Ge52–H86"], "bonds_to_break": ["Cl85–H86", "Ge49–Ge52"]}, "outcome": "One saddle was found on the path.", "values": [{"quantity": "barrier", "definition": "The energy of the saddle less that of the adsorbed complex. The path itself starts 0.52 eV above the latter, and no barrier between those two was calculated.", "eV": {"r²SCAN+rVV10": 1.64, "HSE06-D3(BJ)": 1.76, "rev-vdW-DF2": 1.56, "RPBE": 1.5, "ωB97M-V on a cluster": 1.87}, "agreement": "The slab's 3 methods with dispersion span 0.20 eV, or 12% of r²SCAN+rVV10's value.", "zero_point_term_to_add_eV": {"r²SCAN+rVV10": -0.15}}, {"quantity": "saddle's energy from the gas", "definition": "The energy of the saddle less that of the reactants apart. It's negative where the saddle lies below the gas's level.", "eV": {"r²SCAN+rVV10": 0.84, "HSE06-D3(BJ)": 1.02, "rev-vdW-DF2": 0.74, "RPBE": 1.36, "ωB97M-V on a cluster": 1.19}, "agreement": "The slab's 3 methods with dispersion agree on the sign, and span 0.28 eV, or 33% of r²SCAN+rVV10's value. RPBE, without dispersion, has the same sign as r²SCAN+rVV10.", "zero_point_term_to_add_eV": {"r²SCAN+rVV10": -0.02}}, {"quantity": "reverse barrier", "definition": "The energy of the saddle less that of the path's end.", "eV": {"r²SCAN+rVV10": 1.57, "HSE06-D3(BJ)": 1.69, "rev-vdW-DF2": 1.4, "RPBE": 1.43, "ωB97M-V on a cluster": 1.92}, "agreement": "The slab's 3 methods with dispersion span 0.29 eV, or 18% of r²SCAN+rVV10's value.", "zero_point_term_to_add_eV": {"r²SCAN+rVV10": -0.07}}, {"quantity": "adsorption energy", "definition": "The energy of the adsorbed complex less that of the reactants apart. It's negative where the gas binds, and includes a proton's move to a base. Only places near the reacting sites were searched.", "eV": {"r²SCAN+rVV10": -0.79, "HSE06-D3(BJ)": -0.75, "rev-vdW-DF2": -0.81, "RPBE": -0.14, "ωB97M-V on a cluster": -0.68}, "agreement": "The slab's 3 methods with dispersion agree on the sign, and span 0.06 eV, or 8% of r²SCAN+rVV10's value. RPBE, without dispersion, has the same sign as r²SCAN+rVV10.", "zero_point_term_to_add_eV": {"r²SCAN+rVV10": 0.13}}, {"quantity": "reaction energy", "definition": "The energy of the path's end less that of the reactants apart. It's negative where the step releases energy. The product is the minimum in which this path ends, and may not be the lowest.", "eV": {"r²SCAN+rVV10": -0.73, "HSE06-D3(BJ)": -0.67, "rev-vdW-DF2": -0.66, "RPBE": -0.07, "ωB97M-V on a cluster": -0.72}, "agreement": "The slab's 3 methods with dispersion agree on the sign, and span 0.07 eV, or 10% of r²SCAN+rVV10's value. RPBE, without dispersion, has the same sign as r²SCAN+rVV10.", "zero_point_term_to_add_eV": {"r²SCAN+rVV10": 0.05}}], "rate_constants": {"about": "log₁₀ of rates in s⁻¹ over one saddle at one site, by harmonic transition-state theory. Each takes its method's energies, and r²SCAN+rVV10's quantum vibrations of the atoms that the zero-point terms cover, with those under 50 cm⁻¹ raised to that. The spread is that of the methods with dispersion. It isn't the whole error, since tunnelling, other paths, anharmonic motion and the other atoms' entropy are left out. None is given where a barrier is too low for the theory, or from a molecule that the method binds by under 3kT. They haven't been checked against measurements, and aren't rates of growth or etching.", "tables": [{"of": "From the gas over the saddle. It's for a free site and an ideal gas at 1 Torr, and holds while adsorbed molecules mostly desorb again. None is given where they would mostly fill the site.", "rates": [{"celsius": 25, "log10_per_second": {"r²SCAN+rVV10": null, "HSE06-D3(BJ)": null, "rev-vdW-DF2": null, "RPBE": -19.9, "ωB97M-V on a cluster": -17.0}}, {"celsius": 250, "log10_per_second": {"r²SCAN+rVV10": -5.2, "HSE06-D3(BJ)": -6.9, "rev-vdW-DF2": -4.2, "RPBE": -10.2, "ωB97M-V on a cluster": -8.6}, "spread_in_decades": 4.4}, {"celsius": 600, "log10_per_second": {"r²SCAN+rVV10": -1.9, "HSE06-D3(BJ)": -2.9, "rev-vdW-DF2": -1.3, "RPBE": -4.9, "ωB97M-V on a cluster": -4.0}, "spread_in_decades": 2.7}]}, {"of": "From the adsorbed complex over the saddle. The molecule can desorb instead, so this doesn't rank gases by how readily they react.", "rates": [{"celsius": 25, "log10_per_second": {"r²SCAN+rVV10": -12.3, "HSE06-D3(BJ)": -14.5, "rev-vdW-DF2": -11.0, "RPBE": null, "ωB97M-V on a cluster": -16.3}, "spread_in_decades": 5.3}, {"celsius": 250, "log10_per_second": {"r²SCAN+rVV10": -1.2, "HSE06-D3(BJ)": -2.5, "rev-vdW-DF2": -0.5, "RPBE": null, "ωB97M-V on a cluster": -3.5}, "spread_in_decades": 3.0}, {"celsius": 600, "log10_per_second": {"r²SCAN+rVV10": 4.7, "HSE06-D3(BJ)": 4.0, "rev-vdW-DF2": 5.2, "RPBE": null, "ωB97M-V on a cluster": 3.4}, "spread_in_decades": 1.8}]}, {"of": "Backwards from the path's end over the saddle.", "rates": [{"celsius": 25, "log10_per_second": {"r²SCAN+rVV10": -13.2, "HSE06-D3(BJ)": -15.1, "rev-vdW-DF2": -10.2, "RPBE": -10.8, "ωB97M-V on a cluster": -19.0}, "spread_in_decades": 8.8}, {"celsius": 250, "log10_per_second": {"r²SCAN+rVV10": -2.2, "HSE06-D3(BJ)": -3.3, "rev-vdW-DF2": -0.5, "RPBE": -0.9, "ωB97M-V on a cluster": -5.5}, "spread_in_decades": 5.0}, {"celsius": 600, "log10_per_second": {"r²SCAN+rVV10": 3.7, "HSE06-D3(BJ)": 3.0, "rev-vdW-DF2": 4.7, "RPBE": 4.5, "ωB97M-V on a cluster": 1.7}, "spread_in_decades": 3.0}]}]}, "notes": ["In the adsorbed complex a proton is already shared or has passed to a base, and no other bond has changed. That is the lowest state found before the highest saddle.", "A separate search over sites and conformers found no product of this equation alone that lies more than 0.05 eV below this path's."], "states": {"about": "All of these are r²SCAN+rVV10's, unless a key names another method. An atom's number is its place in the cell, and a bonded neighbour is any atom within about 1.3 times the sum of the covalent radii, which at a saddle can be a mere contact. Energies count from the surface before the step, with any arriving gas far away. An imaginary wavenumber is from DFT's curvature along a direction that the optimiser's model gave, so its size is roughly a lower limit. Stiff vibrations are the harmonic ones above 1300 cm⁻¹, of the atoms around the reacting bonds alone. A slab's gap and edges are those of the whole thin slab at its k-points, surface states and underside included, so they aren't the material's own. Those points omit Γ, so they can overstate even the slab's gap, and serve only to compare states. Where a molecule has no bound empty level, its LUMO is a state of its box. The dipole is the whole cell's, and is positive where its positive end is on top. Bader's charges are left out where their basins were doubtful, and on a slab with covalent bonds between like atoms, where their signs can mislead. Hirshfeld's are on another scale, and are usually several times smaller. ", "in_order": [{"state": "the surface before the step", "is": "a minimum", "lengths_Å": {"Ge49–Ge52": 2.51}, "stiff_vibrations_per_cm": [2062, 3757], "bonded_neighbours_Å": {"Ge49": "O73 1.80, Ge42 2.44, Ge41 2.45, Ge52 2.51", "Ge52": "H78 1.54, Ge44 2.44, Ge45 2.45, Ge49 2.51"}, "hirshfeld_charges_e": {"Ge49": 0.17, "Ge52": 0.06}, "gap_eV": {"r²SCAN+rVV10": 1.4, "HSE06-D3(BJ)": 1.77}, "band_edges_from_the_vacuum_eV": {"r²SCAN+rVV10": {"highest_filled": -5.08, "lowest_empty": -3.68}, "HSE06-D3(BJ)": {"highest_filled": -5.32, "lowest_empty": -3.55}}, "dipole_e_Å": -0.15}, {"state": "the arriving gas", "is": "a molecule of HCl", "lengths_Å": {"Cl85–H86": 1.28}, "stiff_vibrations_per_cm": [2979], "bonded_neighbours_Å": {"Cl85": "H86 1.28", "H86": "Cl85 1.28"}, "hirshfeld_charges_e": {"Cl85": -0.11, "H86": 0.11}, "homo_lumo_gap_eV": {"r²SCAN+rVV10": 7.79, "HSE06-D3(BJ)": 8.3}}, {"state": "the adsorbed complex", "is": "a minimum off the path, the lowest that was found before the step's heavy atoms react, which may lie at another site", "energy_eV": -0.79, "lengths_Å": {"Cl85–H86": 1.8, "H86–O73": 1.06, "H86–Ge49": 2.46}, "stiff_vibrations_per_cm": [1465, 2075, 2221, 3402], "bonded_neighbours_Å": {"Ge49": "O73 1.95, Ge41 2.43, Ge42 2.44, Ge52 2.49", "O73": "H74 0.99, H86 1.06, Ge49 1.95", "Cl85": "none", "H86": "O73 1.06"}, "hirshfeld_charges_e": {"Ge49": 0.17, "O73": -0.17, "Cl85": -0.27, "H86": 0.09}, "gap_eV": {"r²SCAN+rVV10": 1.39, "HSE06-D3(BJ)": 1.76}, "dipole_e_Å": -0.32, "other_bonds_since_the_reactants": "O73–H86 formed"}, {"state": "the path's start", "is": "a minimum", "energy_eV": -0.27, "lengths_Å": {"Ge49–Cl85": 3.83, "Ge52–H86": 3.47, "Cl85–H86": 1.28, "Ge49–Ge52": 2.52}}, {"state": "the saddle", "is": "a saddle", "energy_eV": 0.84, "lengths_Å": {"Ge49–Cl85": 3.12, "Ge52–H86": 1.75, "Cl85–H86": 1.9, "Ge49–Ge52": 3.04}, "angles_deg": {"H86–Cl85–Ge49": 33, "Ge52–Ge49–Cl85": 66, "Cl85–H86–Ge52": 132, "Ge49–Ge52–H86": 33}, "imaginary_wavenumber_per_cm": 602, "stiff_vibrations_per_cm": [1301, 2091, 3564], "bonded_neighbours_Å": {"Ge49": "O73 1.78, H86 1.85, Ge42 2.43, Ge41 2.47, Ge52 3.04", "Ge52": "H78 1.53, H86 1.75, Ge45 2.44, Ge44 2.44, Ge49 3.04", "Cl85": "none", "H86": "Ge52 1.75, Ge49 1.85"}, "hirshfeld_charges_e": {"Ge49": 0.24, "Ge52": 0.12, "Cl85": -0.23, "H86": -0.04}, "gap_eV": {"r²SCAN+rVV10": 1.33, "HSE06-D3(BJ)": 1.72}, "dipole_e_Å": -0.6}, {"state": "the path's end", "is": "a minimum", "energy_eV": -0.73, "lengths_Å": {"Ge49–Cl85": 2.2, "Ge52–H86": 1.52, "Cl85–H86": 2.73, "Ge49–Ge52": 4.45}, "stiff_vibrations_per_cm": [2086, 2156, 3767], "bonded_neighbours_Å": {"Ge49": "O73 1.80, Cl85 2.20, Ge42 2.43, Ge41 2.45", "Ge52": "H86 1.52, H78 1.54, Ge44 2.43, Ge45 2.44", "Cl85": "Ge49 2.20", "H86": "Ge52 1.52"}, "hirshfeld_charges_e": {"Ge49": 0.25, "Ge52": 0.1, "Cl85": -0.14, "H86": -0.06}, "gap_eV": {"r²SCAN+rVV10": 1.48, "HSE06-D3(BJ)": 1.85}, "dipole_e_Å": -0.21}]}, "structures": {"about": "Positions in Å of the reacting groups and the atoms that hold them, with the vacuum along +z. The minima and saddles are r²SCAN+rVV10's. The slab is periodic in its plane, so two bonded atoms may be printed a cell apart.", "the path's start": "Ge41 4.30 4.18 14.12; Ge42 7.17 6.99 13.93; Ge44 6.99 1.48 14.06; Ge45 9.85 4.31 14.02; Ge49 6.25 5.17 15.26; Ge52 7.99 3.35 15.29; O73 6.05 5.94 16.88; H78 8.39 3.01 16.74; Cl85 5.43 2.98 18.29; H86 6.70 3.00 18.49", "the saddle": "Ge41 4.23 4.15 14.15; Ge42 7.21 7.04 13.89; Ge44 6.98 1.44 14.08; Ge45 9.86 4.35 13.99; Ge49 6.07 5.38 15.25; Ge52 8.17 3.18 15.30; O73 5.98 6.18 16.83; H78 8.71 2.81 16.70; Cl85 5.56 3.16 17.38; H86 6.72 3.83 16.02", "the path's end": "Ge41 4.26 4.15 14.07; Ge42 7.16 7.08 13.98; Ge44 7.03 1.44 14.04; Ge45 9.86 4.28 14.04; Ge49 5.58 5.80 15.31; Ge52 8.68 2.62 15.38; O73 4.40 7.05 15.85; H78 9.75 1.56 15.70; Cl85 6.44 5.21 17.24; H86 8.14 3.15 16.71"}, "notes_on_the_results": {"doubts": ["The path's start lies 0.52 eV above the adsorbed complex. No path up to it was converged, so a higher saddle may lie there.", "Another proposed path, which might be lower, came to nothing in DFT. It reacted in another way first."]}, "run_times": ["search for the step's paths with the learned potential PET-MAD and D3(BJ) (86 atoms): 3,826 s on 16 vCPUs (Intel Xeon).", "starts for a second search with the learned potential PET-MAD and D3(BJ) (86 atoms): 154 s on 8 vCPUs (AMD EPYC).", "searches for saddles and their ends with a learned potential, and not DFT (86 atoms): 72 s on one shared H100.", "single points on a second search's paths with the learned potential PET-MAD and D3(BJ) (86 atoms): 31 s on 4 vCPUs (Intel Xeon).", "search for the lowest product with the learned potential PET-MAD and D3(BJ) (86 atoms): 250 s on 16 vCPUs (AMD EPYC).", "first guesses at the step's saddles with the learned potential PET-MAD and D3(BJ) (86 atoms): 179 s on 16 vCPUs (AMD EPYC).", "relaxations with a learned potential, and not DFT (86 atoms): 19 s on one shared H100.", "checks of the proposed structures with the learned potential PET-MAD and D3(BJ) (86 atoms): 20 s on 8 vCPUs (Intel Xeon).", "search for adsorbed complexes with the learned potential PET-MAD and D3(BJ) (86 atoms): 524 s on 16 vCPUs (Intel Xeon).", "single points of a molecule or a capped cluster in HSE06-D3(BJ), ωB97M-V, r²SCAN+rVV10, in a triple-zeta basis, in PySCF (24 atoms): 320 s on 16 vCPUs (AMD EPYC).", "single points of a molecule or a capped cluster in HSE06-D3(BJ), ωB97M-V, r²SCAN+rVV10, in a triple-zeta basis, in PySCF (2 atoms): 6 s on 8 vCPUs (AMD EPYC).", "single points of a molecule or a capped cluster in HSE06-D3(BJ), ωB97M-V, r²SCAN+rVV10, in a triple-zeta basis, in PySCF, 3 runs (26 atoms): 239 to 351 s each on 32 vCPUs (AMD EPYC, Intel Xeon)."]}